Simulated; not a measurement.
{"title": "The resistivity that Al4Ca's own point defects add", "method": "Plane-wave PAW DFT, at 570 eV with a Fermi–Dirac smearing of 0.1 eV. In a small cell of 80 sites, r²SCAN relaxed each defect from one or more shaken starts with no symmetry, and the lowest end was searched for lower electronic and magnetic states in each functional but LAK, which is run without spin, and only where r²SCAN finds no moment. A moment that gains under 0.01 eV is dropped. That form, and up to two within 0.2 eV of it, were then relaxed with their symmetry held in a large cell of 180 sites at the crystal's own lattice, which chose between them. The resistivity is that of a lone defect in the infinite metal, to all orders in the large cell's self-consistent potential (on 3×3×3 k-points), and is averaged over its equivalent sites and orientations. One at.% is one defect for each 100 of the crystal's atoms. For each self-interstitial (Al and Ca), one further start was the lowest form of our separate search, in which a learned potential proposed forms and DFT relaxed them. Its end was ranked in the large cell too, and is taken if it's lower by about 0.02 eV or more. PBEsol, RPBE and LAK take the same structure, scaled to their own volume of the crystal. It's the cold, dilute limit, with no phonons, clusters or Kondo effect, and with no spin–orbit coupling unless that is named.", "our tests": "In our r²SCAN tests on about ten symmetric defects in six good metals, a denser mesh or a smearing of 0.04 eV changed the resistivity by at most 2%, and a cell of half the size by at most 4% (or 5% for one very weak scatterer). On 28 impurities' places, about twice as many fresh starts of the same kinds found nothing lower by more than about 0.01 eV, but other kinds of start often did. The functionals' spread is no bound on the error.", "lab check": "This method passed its lab check on elemental metals. The main method differed from the measured residual resistivities of 67 solutes and vacancies, in 12 elemental metals, by 30% on average, where our limit for passing is 35%. The 6 vacancies were off by a factor of 1.6 on average (5 too high), and the 12 solutes in cobalt by a factor of 1.6 on average (11 too low). The worst was a magnetic solute, too low by a factor of 4.9 in r²SCAN, but within a quarter in three other functionals. The main method differed from 6 less certain values, among them Ru's only two, by a factor of 2.3 on average. We found no measurement for Rh, Ir or a compound.", "host": {"formula": "Al4Ca", "structure": "space group I4/mmm", "space group": "I4/mmm (139)", "a, b and c in r²SCAN, Å": [4.331, 4.331, 11.203]}, "defects": [{"defect": "Ca between the sites, with one or more host atoms displaced", "the added resistivity in the dilute limit, in µΩ·cm per at.%, as a mean over directions": {"r²SCAN": 24.1, "PBEsol": 25.8, "RPBE": 24.4, "LAK": 24.7}, "the methods' range, as % of their mean": 7, "that resistivity along each axis, in r²SCAN": {"a": 14.7, "c": 42.9}, "that resistivity from the small cell, in r²SCAN": {"relaxed": 23.9}, "the relaxed defect, in r²SCAN": {"nearest atoms' distances from it, Å (and those of their sites in the perfect crystal)": ["1 Ca at 2.65 (1.33)", "4 Al at 2.87 (2.62)", "1 Al at 2.93 (3.00)", "4 Al at 3.07 (3.06)"], "largest move of a host atom, Å": 1.32, "swelling of the crystal at a fixed number of sites, Å³, from the stress": 34.2}, "search": {"starts": 2, "of which ended in this form": 1, "next lowest ends, in r²SCAN": [{"eV higher, in the large cell": 1.08, "nearest atoms": {"Ca": 1, "Al": 2}, "shortest distance, Å": 2.46}]}, "doubts": ["Some of these results are doubtful; see the notes after them."], "notes_on_the_results": {"doubts": ["A host atom has moved 1.32 Å from its site, so the method is less reliable for it."]}}, {"defect": "Al between the sites, with one or more host atoms displaced", "the added resistivity in the dilute limit, in µΩ·cm per at.%, as a mean over directions": {"r²SCAN": 22.6, "PBEsol": 21.0, "RPBE": 20.7, "LAK": 24.3}, "the methods' range, as % of their mean": 16, "that resistivity along each axis, in r²SCAN": {"a": 13.4, "c": 41.1}, "that resistivity from the small cell, in r²SCAN": {"relaxed": 22.4}, "the relaxed defect, in r²SCAN": {"nearest atoms' distances from it, Å (and those of their sites in the perfect crystal)": ["1 Al at 2.59 (2.59)", "4 Al at 2.65 (2.41)", "1 Ca at 2.75 (1.74)", "4 Al at 2.92 (3.10)"], "largest move of a host atom, Å": 1.01, "swelling of the crystal at a fixed number of sites, Å³, from the stress": 23.8}, "search": {"starts": 2, "of which ended in this form": 1, "next lowest ends, in r²SCAN": [{"eV higher, in the large cell": 0.35, "nearest atoms": {"Al": 6, "Ca": 2}, "shortest distance, Å": 2.59}]}, "doubts": ["Some of these results are doubtful; see the notes after them."], "notes_on_the_results": {"doubts": ["A host atom has moved 1.01 Å from its site, so the method is less reliable for it."]}}, {"defect": "a vacancy on the Ca site", "the added resistivity in the dilute limit, in µΩ·cm per at.%, as a mean over directions": {"r²SCAN": 5.69, "PBEsol": 5.07, "RPBE": 5.05, "LAK": 5.97}, "the methods' range, as % of their mean": 17, "that resistivity along each axis, in r²SCAN": {"a": 3.12, "c": 10.8}, "that resistivity from the small cell, in r²SCAN": {"relaxed": 6.0, "with the host's atoms left on their sites": 6.64}, "the relaxed defect, in r²SCAN": {"nearest atoms' distances from the empty site, Å (and those of their sites in the perfect crystal)": ["8 Al at 3.26 (3.32)", "8 Al at 3.55 (3.54)"], "largest move of a host atom, Å": 0.06, "swelling of the crystal at a fixed number of sites, Å³, from the stress": -2.9}, "search": {"starts": 1}}, {"defect": "a vacancy on the Al site 4d", "the added resistivity in the dilute limit, in µΩ·cm per at.%, as a mean over directions": {"r²SCAN": 23.2, "PBEsol": 17.3, "RPBE": 19.8, "LAK": 24.3}, "the methods' range, as % of their mean": 33, "that resistivity along each axis, in r²SCAN": {"a": 13.9, "c": 41.7}, "that resistivity from the small cell, in r²SCAN": {"relaxed": 21.6, "with the host's atoms left on their sites": 24.7}, "the relaxed defect, in r²SCAN": {"nearest atoms' distances from the empty site, Å (and those of their sites in the perfect crystal)": ["4 Al at 1.99 (2.65)"], "largest move of a host atom, Å": 0.67, "swelling of the crystal at a fixed number of sites, Å³, from the stress": -24.9}, "search": {"starts": 1}, "doubts": ["Some of these results are doubtful; see the notes after them."], "notes_on_the_results": {"doubts": ["A host atom has moved 0.67 Å from its site, so the name says only how the defect began, and the method is less reliable for it."]}}, {"defect": "a vacancy on the Al site 4e", "the added resistivity in the dilute limit, in µΩ·cm per at.%, as a mean over directions": {"r²SCAN": 17.4, "PBEsol": 13.4, "RPBE": 15.0, "LAK": 18.3}, "the methods' range, as % of their mean": 31, "that resistivity along each axis, in r²SCAN": {"a": 8.74, "c": 34.8}, "that resistivity from the small cell, in r²SCAN": {"relaxed": 18.1, "with the host's atoms left on their sites": 27.4}, "the relaxed defect, in r²SCAN": {"nearest atoms' distances from the empty site, Å (and those of their sites in the perfect crystal)": ["1 Al at 2.25 (2.55)", "4 Al at 2.43 (2.65)"], "largest move of a host atom, Å": 0.3, "swelling of the crystal at a fixed number of sites, Å³, from the stress": -17.1}, "search": {"starts": 1}}, {"defect": "Ca on the Al site 4d", "the added resistivity in the dilute limit, in µΩ·cm per at.%, as a mean over directions": {"r²SCAN": 15.1, "PBEsol": 15.4, "RPBE": 14.4, "LAK": 16.0}, "the methods' range, as % of their mean": 11, "that resistivity along each axis, in r²SCAN": {"a": 10.5, "c": 24.3}, "that resistivity from the small cell, in r²SCAN": {"relaxed": 14.7, "with the host's atoms left on their sites": 19.7}, "the relaxed defect, in r²SCAN": {"nearest atoms' distances from it, Å (and those of their sites in the perfect crystal)": ["4 Al at 2.85 (2.65)", "4 Al at 3.09 (3.06)"], "largest move of a host atom, Å": 0.21, "swelling of the crystal at a fixed number of sites, Å³, from the stress": 23.4}, "search": {"starts": 1}}, {"defect": "Ca bound to a vacancy on the Al site 4e", "the added resistivity in the dilute limit, in µΩ·cm per at.%, as a mean over directions": {"r²SCAN": 44.8, "PBEsol": 38.2, "RPBE": 40.9, "LAK": 46.6}, "the methods' range, as % of their mean": 20, "that resistivity along each axis, in r²SCAN": {"a": 27.7, "c": 78.9}, "that resistivity from the small cell, in r²SCAN": {"relaxed": 44.8, "with the host's atoms left on their sites": 44.9}, "the relaxed defect, in r²SCAN": {"nearest atoms' distances from it, Å (and those of their sites in the perfect crystal)": ["4 Al at 2.87 (2.30)", "1 Al at 3.09 (3.30)"], "largest move of a host atom, Å": 0.57, "distance from the site's middle, Å": 0.76, "swelling of the crystal at a fixed number of sites, Å³, from the stress": 26.4}, "search": {"starts": 1}, "doubts": ["Some of these results are doubtful; see the notes after them."], "notes_on_the_results": {"doubts": ["Even the large cell's outer half moves by 0.03 Å (rms), where under 0.01 is usual, so the defect's resistivity and energy may depend on the cell."]}}, {"defect": "Al on the Ca site", "the added resistivity in the dilute limit, in µΩ·cm per at.%, as a mean over directions": {"r²SCAN": 8.93, "PBEsol": 8.56, "RPBE": 8.81, "LAK": 9.35}, "the methods' range, as % of their mean": 9, "that resistivity along each axis, in r²SCAN": {"a": 3.69, "c": 19.4}, "that resistivity from the small cell, in r²SCAN": {"relaxed": 8.94, "with the host's atoms left on their sites": 8.23}, "the relaxed defect, in r²SCAN": {"nearest atoms' distances from it, Å (and those of their sites in the perfect crystal)": ["4 Al at 2.90 (2.93)", "2 Al at 3.17 (3.18)", "4 Al at 3.61 (3.60)"], "largest move of a host atom, Å": 0.08, "distance from the site's middle, Å": 0.65, "swelling of the crystal at a fixed number of sites, Å³, from the stress": -2.2}, "search": {"starts": 1}}], "off its composition": {"about": "The host's chemical potentials are those of dilute vacancies and antisites (and of any self-interstitials that were calculated) at a low temperature. An excess is held by the commonest of them, as long as that has under 2% of its sites at 400 °C. Near that limit, or near a switch, several defects share it. In our tests the given value was then up to 45% off at that limit, and up to severalfold or more at a switch. No second phase is allowed for, so a real compound may not get that far off its composition.", "energies of formation at the exact composition, eV": {"Ca between the sites, with one or more host atoms displaced": {"r²SCAN": 3.85, "PBEsol": 3.75, "RPBE": 3.59}, "Al between the sites, with one or more host atoms displaced": {"r²SCAN": 2.1, "PBEsol": 1.67, "RPBE": 1.78}, "a vacancy on the Ca site": {"r²SCAN": 0.66, "PBEsol": 0.52, "RPBE": 0.55}, "a vacancy on the Al site 4d": {"r²SCAN": 0.71, "PBEsol": 0.43, "RPBE": 0.55}, "a vacancy on the Al site 4e": {"r²SCAN": 0.66, "PBEsol": 0.58, "RPBE": 0.56}, "Ca on the Al site 4d": {"r²SCAN": 2.77, "PBEsol": 3.0, "RPBE": 2.52}, "Ca bound to a vacancy on the Al site 4e": {"r²SCAN": 3.45, "PBEsol": 3.7, "RPBE": 3.18}, "Al on the Ca site": {"r²SCAN": 1.13, "PBEsol": 0.43, "RPBE": 0.8}}, "an excess of Al": {"is held by": {"r²SCAN": "a vacancy on the Ca site", "PBEsol": "Al on the Ca site", "RPBE": "a vacancy on the Ca site"}, "added resistivity in the dilute limit, µΩ·cm for each at.% more Al": {"r²SCAN": 7.11, "PBEsol": 8.56, "RPBE": 6.31}}, "an excess of Ca": {"is held by": {"r²SCAN": "a vacancy on the Al site 4e", "PBEsol": "a vacancy on the Al site 4d", "RPBE": "a vacancy on the Al site 4d"}, "added resistivity in the dilute limit, µΩ·cm for each at.% more Ca": {"r²SCAN": 87.0, "PBEsol": 86.5, "RPBE": 99.0}}}, "series": ["The resistivity of compounds for wiring that are off their composition", "The resistivity of self-interstitials in conductors for wiring", "The resistivity of vacancies in conductors for wiring", "The resistivity of antisites in conductors for wiring"], "structures, in r²SCAN": {"crystal": {"primitive vectors, Å": [[-4.331, 0.0, 0.0], [0.0, 4.331, 0.0], [2.1655, -2.1655, -5.6017]], "atoms, Å": ["Ca 0 0 0", "Al -2.1655 0 -2.8009", "Al -2.1655 2.1655 -1.2737", "Al 0 0 -4.3281", "Al 0 2.1655 -2.8009"], "supercell, in primitive vectors": [[2, -1, -2], [-1, 2, -2], [1, 4, 2]]}, "Ca between the sites, with one or more host atoms displaced": {"place in the crystal, Å": [0.0, 0.0, 1.326], "nearest atoms, from there": ["Ca 0 0 0", "Ca 0 0 -2.65", "Al -2.392 0 1.578", "Al 0 -2.392 1.578", "Al 2.392 0 1.578", "Al 0 2.392 1.578", "Al 0 0 2.929", "Al -2.169 -2.169 -0.022", "Al -2.169 2.169 -0.022", "Al 2.169 -2.169 -0.022", "Al 2.169 2.169 -0.022", "Al -2.169 2.169 -2.628", "Al -2.169 -2.169 -2.628", "Al 2.169 -2.169 -2.628", "Al 2.169 2.169 -2.628", "Ca 0 4.308 -1.325", "Ca -4.308 0 -1.325", "Ca 0 -4.308 -1.325", "Ca 4.308 0 -1.325", "Al -2.392 0 -4.229", "Al 0 2.392 -4.229", "Al 0 -2.392 -4.229", "Al 2.392 0 -4.229"]}, "Al between the sites, with one or more host atoms displaced": {"place in the crystal, Å": [15.158, 2.165, 7.344], "nearest atoms, from there": ["Al 0 0 0", "Al 0 0 2.593", "Al -2.362 0 1.207", "Al 0 2.362 1.207", "Al 0 -2.362 1.207", "Al 2.362 0 1.207", "Ca 0 0 -2.749", "Al -2.034 -2.034 -0.488", "Al -2.034 2.034 -0.488", "Al 2.034 2.034 -0.488", "Al 2.034 -2.034 -0.488", "Al 2.184 2.184 -3.071", "Al -2.184 -2.184 -3.071", "Al -2.184 2.184 -3.071", "Al 2.184 -2.184 -3.071", "Ca -4.337 0 -1.765", "Ca 4.337 0 -1.765", "Ca 0 -4.337 -1.765", "Ca 0 4.337 -1.765", "Al -4.271 -2.142 1.03", "Al -4.271 2.142 1.03", "Al -2.142 4.271 1.03", "Al -2.142 -4.271 1.03", "Al 2.142 4.271 1.03", "Al 4.271 -2.142 1.03", "Al 4.271 2.142 1.03", "Al 2.142 -4.271 1.03"]}, "a vacancy on the Ca site": {"place in the crystal, Å": [0.0, 0.0, 0.0], "nearest atoms, from there": ["Al -2.12 2.12 -1.271", "Al -2.12 -2.12 -1.271", "Al -2.12 -2.12 1.271", "Al -2.12 2.12 1.271", "Al 2.12 -2.12 1.271", "Al 2.12 -2.12 -1.271", "Al 2.12 2.12 1.271", "Al 2.12 2.12 -1.271", "Al -2.149 0 -2.832", "Al 0 2.149 -2.832", "Al 0 -2.149 -2.832", "Al -2.149 0 2.832", "Al 0 -2.149 2.832", "Al 2.149 0 2.832", "Al 0 2.149 2.832", "Al 2.149 0 -2.832", "Ca 0 4.314 0", "Ca -4.314 0 0", "Ca 0 -4.314 0", "Ca 4.314 0 0", "Al 0 0 -4.376", "Al 0 0 4.376"]}, "a vacancy on the Al site 4d": {"place in the crystal, Å": [-2.165, 0.0, -2.801], "nearest atoms, from there": ["Al 0 1.549 1.255", "Al 1.549 0 -1.255", "Al -1.549 0 -1.255", "Al 0 -1.549 1.255", "Al 2.215 2.215 0", "Al -2.215 -2.215 0", "Al -2.215 2.215 0", "Al 2.215 -2.215 0", "Ca 2.277 0 2.856", "Ca -2.277 0 2.856", "Ca 0 -2.277 -2.856", "Ca 0 2.277 -2.856", "Al 0 4.15 0.069", "Al -4.15 0 -0.069", "Al 0 -4.15 0.069", "Al 4.15 0 -0.069", "Al -2.094 0 -3.896", "Al 2.094 0 -3.896", "Al 0 -2.094 3.896", "Al 0 2.094 3.896"]}, "a vacancy on the Al site 4e": {"place in the crystal, Å": [-2.165, 2.165, -1.274], "nearest atoms, from there": ["Al 0 0 2.245", "Al 0 -1.983 -1.4", "Al 1.983 0 -1.4", "Al 0 1.983 -1.4", "Al -1.983 0 -1.4", "Ca 2.166 -2.166 1.282", "Ca 2.166 2.166 1.282", "Ca -2.166 -2.166 1.282", "Ca -2.166 2.166 1.282", "Al 0 4.249 -0.007", "Al -4.249 0 -0.007", "Al 0 -4.249 -0.007", "Al 4.249 0 -0.007", "Al 2.121 -2.121 -3.019", "Al 2.121 2.121 -3.019", "Al -2.121 -2.121 -3.019", "Al -2.121 2.121 -3.019", "Ca 0 0 -4.308", "Al 0 -2.067 4.018", "Al -2.067 0 4.018", "Al 0 2.067 4.018", "Al 2.067 0 4.018", "Al 0 4.301 2.552", "Al -4.301 0 2.552", "Al 0 -4.301 2.552", "Al 4.301 0 2.552"]}, "Ca on the Al site 4d": {"place in the crystal, Å": [-2.165, 0.0, -2.801], "nearest atoms, from there": ["Ca 0 0 0", "Al 0 2.364 1.591", "Al 2.364 0 -1.591", "Al -2.364 0 -1.591", "Al 0 -2.364 1.591", "Al 2.183 2.183 0", "Al -2.183 -2.183 0", "Al -2.183 2.183 0", "Al 2.183 -2.183 0", "Ca 2.186 0 2.896", "Ca -2.186 0 2.896", "Ca 0 -2.186 -2.896", "Ca 0 2.186 -2.896", "Al 0 4.409 -0.034", "Al -4.409 0 0.034", "Al 0 -4.409 -0.034", "Al 4.409 0 0.034", "Al -2.215 0 -4.106", "Al 2.215 0 -4.106", "Al 0 -2.215 4.106", "Al 0 2.215 4.106"]}, "Ca bound to a vacancy on the Al site 4e": {"place in the crystal, Å": [-2.165, 2.165, -1.274], "nearest atoms, from there": ["Ca 0 0 -0.756", "Al 0 0 2.333", "Al 0 -2.718 -1.68", "Al 2.718 0 -1.68", "Al 0 2.718 -1.68", "Al -2.718 0 -1.68", "Ca 2.19 -2.19 1.203", "Ca 2.19 2.19 1.203", "Ca -2.19 -2.19 1.203", "Ca -2.19 2.19 1.203", "Al 2.167 -2.167 -2.985", "Al 2.167 2.167 -2.985", "Al -2.167 -2.167 -2.985", "Al -2.167 2.167 -2.985", "Ca 0 0 -4.405", "Al 0 4.508 0.073", "Al -4.508 0 0.073", "Al 0 -4.508 0.073", "Al 4.508 0 0.073", "Al 0 -2.09 4.018", "Al -2.09 0 4.018", "Al 0 2.09 4.018", "Al 2.09 0 4.018", "Al 0 4.322 2.589", "Al -4.322 0 2.589", "Al 0 -4.322 2.589", "Al 4.322 0 2.589"]}, "Al on the Ca site": {"place in the crystal, Å": [0.0, 0.0, 0.0], "nearest atoms, from there": ["Al 0 0.649 0", "Al -2.104 -2.109 -1.265", "Al -2.104 -2.109 1.265", "Al 2.104 -2.109 1.265", "Al 2.104 -2.109 -1.265", "Al -2.15 2.135 -1.266", "Al -2.15 2.135 1.266", "Al 2.15 2.135 1.266", "Al 2.15 2.135 -1.266", "Al 0 2.145 -2.796", "Al 0 2.145 2.796", "Al -2.156 0.002 -2.818", "Al -2.156 0.002 2.818", "Al 2.156 0.002 2.818", "Al 2.156 0.002 -2.818", "Al 0 -2.161 -2.833", "Al 0 -2.161 2.833", "Ca 0 -4.322 0", "Ca -4.333 -0.001 0", "Ca 4.333 -0.001 0", "Ca 0 4.347 0", "Al 0 0.004 -4.352", "Al 0 0.004 4.352"]}}, "run_times": ["r²SCAN relaxation of the perfect crystal (5 atoms): 16 s on 8 vCPUs (Intel Xeon).", "r²SCAN relaxations from several starts, without symmetry, in the DFT code, 10 runs (79 to 81 atoms): 211 to 381 s each on 16 vCPUs (AMD EPYC, Intel Xeon).", "r²SCAN relaxation, 10 runs (179 to 181 atoms): 100 to 266 s each on 16 vCPUs (AMD EPYC, Intel Xeon).", "r²SCAN search for lower electronic states in the DFT code, 8 runs (79 to 81 atoms): 120 to 202 s each on 16 vCPUs (AMD EPYC, Intel Xeon).", "PBEsol stresses of the perfect crystal, for its volume, in the DFT code (5 atoms): 29 s on 8 vCPUs (AMD EPYC).", "PBEsol search for lower electronic states in the DFT code, 8 runs (79 to 81 atoms): 77 to 126 s each on 16 vCPUs (AMD EPYC, Intel Xeon).", "RPBE stresses of the perfect crystal, for its volume, in the DFT code (5 atoms): 29 s on 8 vCPUs (AMD EPYC).", "RPBE search for lower electronic states in the DFT code, 8 runs (79 to 81 atoms): 79 to 140 s each on 16 vCPUs (AMD EPYC).", "r²SCAN residual resistivity in the DFT code, 22 runs (79 to 181 atoms): 73 to 478 s each on 16 vCPUs (AMD EPYC, Intel Xeon).", "PBEsol residual resistivity in the DFT code, 8 runs (179 to 181 atoms): 163 to 249 s each on 16 vCPUs (AMD EPYC, Intel Xeon).", "RPBE residual resistivity in the DFT code, 8 runs (179 to 181 atoms): 159 to 334 s each on 16 vCPUs (AMD EPYC, Intel Xeon).", "LAK stresses of the perfect crystal, for its volume, in the DFT code (5 atoms): 31 s on 8 vCPUs (AMD EPYC).", "LAK residual resistivity in the DFT code, 8 runs (179 to 181 atoms): 190 to 417 s each on 16 vCPUs (AMD EPYC).", "r²SCAN single point on the perfect supercell in the DFT code, 2 runs (80 to 180 atoms): 20 to 35 s each on 16 vCPUs (AMD EPYC).", "PBEsol single point on the perfect supercell in the DFT code (180 atoms): 28 s on 16 vCPUs (AMD EPYC).", "RPBE single point on the perfect supercell in the DFT code (180 atoms): 30 s on 16 vCPUs (AMD EPYC).", "r²SCAN stresses of the perfect crystal, for its volume, in the DFT code (5 atoms): 29 s on 8 vCPUs (AMD EPYC)."]}